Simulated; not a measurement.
{"formula": "Ba3Ta2O8", "space_group": "R-3m", "property": "elastic stiffness", "method": {"name": "r²SCAN, from the stresses under strains of about 1% with the atoms relaxed, at 0 K", "program": "dft", "known_error": "In our tests of r²SCAN on semiconductors and insulators without moments, the bulk modulus was typically 6% from the measured one (167 crystals), and the shear modulus 4%, mostly too high (57)."}, "notes": ["The constants are the independent ones, in Voigt's notation, with x along a and y in the plane of a and b.", "The first three moduli are a polycrystal's, as Hill's means of Reuss's and Voigt's bounds, and they give the sound speeds and the Debye temperature. The hydrostatic bulk modulus is a single crystal's, in the limit of zero pressure. The minimum conductivity is Cahill's estimate of what vibrations alone would carry in the same solid fully disordered, at high temperature, and isn't the crystal's.", "An elastically stable crystal can still have unstable vibrations.", "The values leave out spin–orbit coupling.", "The remaining notes are on the crystal's structure and ground state.", "In a wide-gap oxide of Ti, V, Nb, Ta, Mo or W, the gap in r²SCAN is typically 0 to 15% below the measured edge of absorption, by our tests."], "structure": {"cell": {"a": 6.073, "c": 21.344}, "sites": [["Ba", "3a", 0, 0, 0], ["Ba", "6c", 0, 0, 0.199], ["Ta", "6c", 0, 0, 0.4055], ["O", "6c", 0, 0, 0.3193], ["O", "18h", 0.1662, 0.8338, 0.5656]], "relaxed_in": "r²SCAN", "starting_structure": "a calculated one, made by putting other elements into a structure from the Materials Project or the Crystallography Open Database and relaxing it with the learned potential PET-OMat"}, "values": {"bulk_modulus_GPa": 74.9, "shear_modulus_GPa": 27.7, "young_modulus_GPa": 74.0, "poisson_ratio": 0.34, "elastically_stable": true, "elastic_constants_GPa": {"C11": 98.9, "C12": 43.8, "C13": 61.4, "C33": 183, "C44": 23.4, "C14": -5.0}, "density_g_per_cm3": 6.59, "hydrostatic_bulk_modulus_GPa": 70.5, "bulk_modulus_bounds_GPa": [70.5, 79.3], "shear_modulus_bounds_GPa": [26.3, 29.1], "universal_anisotropy_index": 0.66, "bulk_over_shear_modulus": 2.7, "young_moduli_along_x_y_z_GPa": [69.6, 69.6, 130], "linear_compressibilities_along_x_y_z_per_TPa": [6.55, 6.55, 1.07], "longitudinal_sound_speed_km_per_s": 4.12, "transverse_sound_speed_km_per_s": 2.05, "mean_sound_speed_km_per_s": 2.3, "debye_temperature_K": 264, "minimum_lattice_thermal_conductivity_W_per_m_K": 0.68}, "ground_state": {"method": "r²SCAN", "program": "dft", "energy_above_hull_meV_per_atom": 51, "magnetic_order": "none"}, "run_times": {"this_property": ["r²SCAN relaxation in a fixed cell for the elastic constants, 5 runs (13 atoms, 108 k-points): from 5 s (1 step) to 11 s (5 steps) on 16 vCPUs (AMD EPYC), summing to 45 s."]}}